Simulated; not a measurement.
{"formula": "CaTaAsO6", "space_group": "P-31c", "property": "band gap", "method": {"name": "HSE06, without phonons or spin–orbit coupling, but for the values that name the coupling", "program": "dft"}, "notes": ["The change that spin–orbit coupling makes to the gap is from HSE06 made self-consistent with it."], "structure": {"cell": {"a": 5.094, "c": 9.964}, "sites": [["Ca", "2b", 0, 0, 0], ["Ta", "2c", "1/3", "2/3", 0.25], ["As", "2d", "2/3", "1/3", 0.25], ["O", "12i", 0.0217, 0.3859, 0.6452]], "relaxed_in": "r²SCAN", "starting_structure": "a calculated one from the Alexandria database"}, "values": {"band_gap_eV": 4.57, "gap_type": "indirect, but nearly direct", "valence_top_at": "M", "conduction_bottom_at": "Γ", "least_direct_gap_eV": 4.59, "least_direct_gap_at": "Γ", "band_gap_with_spin_orbit_eV": 4.54, "gap_type_with_spin_orbit": "direct, or nearly so", "least_direct_gap_with_spin_orbit_eV": 4.54}, "ground_state": {"method": "r²SCAN", "program": "dft", "energy_above_hull_meV_per_atom": 76, "band_gap_eV": 3.42, "band_gap_with_spin_orbit_eV": 3.4, "magnetic_order": "none"}, "notes_on_the_results": {"on_the_method": {"known_error": "In our tests on 35 oxides of early transition metals to which it gave over 4 eV, HSE06's gap was always wider than the measured one, mostly an edge of absorption, by 1.0 eV on average."}}, "run_times": {"this_property": ["HSE06 single point (18 atoms, 32 k-points): 14 s on 16 vCPUs (AMD EPYC).", "HSE06+SOC single point (18 atoms, 32 k-points): 82 s on 16 vCPUs (AMD EPYC).", "Together these used 26 vCPU-minutes."]}}